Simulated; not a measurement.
{"formula": "BaBiO2Br", "space_group": "Cmcm", "property": "refractive index and optical absorption", "method": {"name": "r²SCAN by independent particles, moved to HSE06's gap, without excitons, local fields, phonons or spin–orbit coupling", "program": "dft", "known_error": "In our tests on 54 crystals with direct gaps over 1.2 eV, it missed the refractive index measured below the gap by 3% on average, while Abbe numbers were about a quarter too high, and absorption near the edge was often only half the measured."}, "notes": ["If p, d or f levels of Bi form a band edge, spin–orbit coupling mixes them, which can brighten a weak or forbidden transition, though not one that parity forbids, and can shrink the spread between polarisations.", "The onsets share the error of HSE06's gap. In our tests on 56 compounds of Tl, Pb or Bi, HSE06 without spin–orbit coupling missed the measured gap by 0.5 eV on average, and was usually too wide.", "Coordinates of k are in the reciprocal axes of the conventional cell.", "The remaining notes are on the crystal's structure and ground state.", "With spin–orbit coupling a gap in r²SCAN is usually too narrow, so it needn't be nearer the real one than the gap without."], "caution": "Some of these results are doubtful; see the notes after them.", "structure": {"cell": {"a": 5.997, "b": 13.485, "c": 5.777}, "sites": [["Ba", "4c", 0, 0.1115, 0.25], ["Bi", "4c", 0, 0.4272, 0.25], ["O", "8e", 0.276, 0, 0], ["Br", "4c", 0, 0.7532, 0.25]], "relaxed_in": "r²SCAN", "starting_structure": "a calculated one from the Materials Project"}, "values": {"refractive_index_at_long_wavelengths": 2.02, "electronic_permittivity": 4.07, "refractive_index_at_589_nm": 2.07, "refractive_index_at_589_nm_by_polarisation": {"along a": 2.08, "along b": 2.01, "along c": 2.13}, "birefringence_at_long_wavelengths": 0.111, "birefringence_at_589_nm": 0.122, "abbe_number": 26, "onset_of_direct_absorption_at_1_per_μm_eV": 4.68, "onset_above_band_gap_eV": 0.45, "onset_of_direct_absorption_at_10_per_μm_eV": 4.96, "direct_absorption_at_589_nm_per_μm": 0, "efficiency_of_an_ideal_solar_cell_0.5_μm_thick_by_direct_absorption_percent": 0.0}, "ground_state": {"method": "r²SCAN", "program": "dft", "energy_above_hull_meV_per_atom": 0, "magnetic_order": "none"}, "notes_on_the_results": {"notes": ["Every transition is moved up by 0.62 eV, which makes the least direct gap 4.28 eV, as in HSE06. The band gap in HSE06 is 4.23 eV, and without phonons nothing is absorbed between the two.", "The transition across r²SCAN's least direct gap, at a point near k = (0.41, 0, 0), is forbidden or nearly so: its Kane energy 2|p|²/m is under 0.01 eV. The first transition at that point whose mean Kane energy is 1 eV or more lies 0.53 eV higher.", "Direct absorption that is under 1 per μm, but can still matter in a thick piece, begins at the least direct gap of 4.28 eV.", "Some polarisation reaches 1 per μm at 4.66 eV, and at 5.14 eV all of them do, a spread of 0.47 eV. By axis, it is first reached at 5.14 eV along a, 4.66 eV along b and 4.77 eV along c.", "Up to 11 eV, the mean ε₂, smoothed by 0.1 eV, has peaks of 6.4 at 6.9 eV and 5.4 at 9.1 eV.", "Spin–orbit coupling, which is left out, narrows the least direct gap by 0.30 eV, and may move the onsets by as much.", "The remaining notes are on the crystal's structure and ground state.", "Without spin–orbit coupling, a wide gap in r²SCAN of an oxide of Bi is typically within about 10% of the measured edge of absorption."]}, "run_times": {"this_property": ["HSE06 single point with band energies (10 atoms, 36 k-points, bands at 4 k-points): 10 s on 16 vCPUs (AMD EPYC).", "r²SCAN single point with independent-particle optics (10 atoms, 96 k-points, 48-point k-mesh for the optics, 98 bands, k·p interpolation between the k-points): 34 s on 4 vCPUs (AMD EPYC).", "r²SCAN single point with independent-particle optics (10 atoms, 96 k-points, 1 k-point for the optics, 33 empty bands): 12 s on 4 vCPUs (AMD EPYC).", "Together these used 5.7 vCPU-minutes."]}}